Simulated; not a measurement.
{"formula": "CrNiPd3", "space_group": "C2/c", "property": "magnetic ground state among collinear orders", "method": {"name": "r²SCAN", "program": "dft", "known_error": "On metals of V to Ni other than oxides and halides in our tests, it told rightly whether a magnet has a net moment or is an antiferromagnet in 82 of 96, made strong magnets' net moments 14% too large on average, and gave moments to 13 of 22 that have no magnetic order. Its competing phases and elements may have used any of our builds. Put on one zero, their energies agreed within 0.13 meV per atom in nine of ten, but about one magnetic run in fifty ended in another state."}, "notes": ["The moments are spins alone, and a site's is that within a sphere whose radius is about 0.4 of its atom's shortest bond.", "r²SCAN puts the magnetic metals Cr, Fe and Co too low in energy beside many of their compounds, so one that has been made can seem unstable, most of all where that element is among its competing phases.", "Plain r²SCAN's moments in the antiferromagnetic metals that we tested were about right where the measured ones are large, but 1 to 2 μB too high where those are about 2 μB or less. Plain r²SCAN also gives moments, small or large, to many metals that have no magnetic order."], "caution": "Some of these results are doubtful; see the notes after them.", "structure": {"cell": {"a": 4.601, "b": 13.846, "c": 4.599, "beta": 106.77}, "sites": [["Cr", "4e", 0, 0.1512, 0.25], ["Ni", "4e", 0, 0.3506, 0.25], ["Pd", "4e", 0, 0.5536, 0.25], ["Pd", "4e", 0, 0.7498, 0.25], ["Pd", "4e", 0, 0.9447, 0.25]], "relaxed_in": "r²SCAN", "starting_structure": "a calculated one from the Alexandria database"}, "values": {"magnetic_order": "antiferromagnetic", "kind_of_order_is_decided_in_this_method": true, "net_moment_μB_per_formula_unit": 0.0, "site_moments_μB": {"Cr": [3.22, -3.22], "Ni": [0.98, -0.98]}, "list_of_orders": [{"order": "the ground state's order (spins opposed in all of the Cr–Cr pairs at 3.89 Å, 2/3 at 4.58 Å and half at 4.79 Å)", "energy_meV_per_magnetic_atom": -65}, {"order": "spins opposed in all of the Cr–Cr pairs at 3.89 Å, 1/3 at 4.58 Å and all at 4.79 Å", "energy_meV_per_magnetic_atom": -51}, {"order": "spins opposed in all of the Cr–Cr pairs at 3.89 Å, 1/3 at 4.58 Å and none at 4.79 Å", "energy_meV_per_magnetic_atom": -46}, {"order": "spins opposed in half of the Cr–Cr pairs at 3.89 Å, half at 4.58 Å and half at 4.79 Å", "energy_meV_per_magnetic_atom": -37}, {"order": "parallel spins", "energy_meV_per_magnetic_atom": 0}]}, "ground_state": {"method": "r²SCAN", "program": "dft", "energy_above_hull_meV_per_atom": 72}, "notes_on_the_results": {"notes": ["By their coarse meshes of k-points, the list's energies can be several meV off.", "The crystal's relaxation began in space group Cc with 10 atoms in the primitive cell, and ended within 0.03 Å of the higher symmetry of space group C2/c.", "Spins are opposed in all of the Cr–Ni pairs at 2.74 Å and in none at 2.76 Å. The spins form alternating (111) layers, 2.7 Å apart.", "This is the lowest state found from 12 collinear starts. The list's distances and energies, per Cr or Ni atom, are from rougher runs with fewer k-points, on the structure relaxed from parallel spins. With the two compared states relaxed and with the full k-points, this state lies 54 meV per Cr or Ni atom below the state whose large Cr spins are parallel. The list leaves out further states, from −37 up.", "In its magnetic order, a distortion strains the crystal by up to 0.2% and shifts atoms by up to 0.02 Å, which is averaged out in the structure that is given."]}}